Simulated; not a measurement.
{"formula": "TiTa3Fe8", "space_group": "R3m", "property": "magnetocrystalline anisotropy and orbital moments", "method": {"name": "r²SCAN with spin–orbit coupling, in the projected form, by second variation, summed by tetrahedra, without the spins' canting", "program": "dft", "known_error": "On 20 ferromagnetic metals in our tests, given their measured structures and orders, it had the measured easy direction for 16 and the anisotropy constant within a factor of two for 10, but another order can reverse its sign. r²SCAN has no unique form for spins that can tilt. On 60 random magnets with small cells, in the DFT code but with smearing, older PAW data and coarser k-meshes, the spin–orbit part in its multicollinear form, which we trust less, differed from the projected form's by a median of 21%, and had the other sign for 6."}, "notes": ["With so heavy an element, second variation can be a third off a self-consistent result.", "The anisotropy is for 0 K, and includes the dipolar energy. We haven't tested the orbital moments against measurements.", "An element's sites are numbered as they come in the structure.", "The remaining notes are on the crystal's structure and ground state.", "r²SCAN puts the magnetic metals Cr, Fe and Co too low in energy beside many of their compounds, so one that has been made can seem unstable, most of all where that element is among its competing phases.", "A non-collinear magnetic order, of which none was calculated, may be lower.", "r²SCAN can give a metal moments that are too large, or that the real one lacks, and can choose the wrong order."], "values": {"anisotropy_constant_MJ_per_m3": -4.12, "anisotropy_energy_meV_per_magnetic_atom": -0.52, "easy_plane_at_right_angles_to": "c", "direction_is_clear_of_the_k_point_error": true, "field_that_turns_it_out_of_the_plane_T": 9.2, "spin_magnetisation_T": 1.12, "orbital_moments_μB": {"spins along c": {"Ti": -0.045, "Ta1": 0.019, "Ta2": 0.019, "Fe1": 0.067, "Fe2": 0.086, "Fe3": 0.046, "Fe4": 0.052}, "spins along a": {"Ti": -0.041, "Ta1": 0.017, "Ta2": 0.011, "Fe1": 0.048, "Fe2": 0.044, "Fe3": 0.058, "Fe4": 0.062}}}, "structure": {"cell": {"a": 4.835, "c": 23.725}, "sites": [["Ti", "3a", 0, 0, 0], ["Ta", "3a", 0, 0, 0.1249], ["Ta", "3a", 0, 0, 0.4999], ["Ta", "3a", 0, 0, 0.6253], ["Fe", "3a", 0, 0, 0.3125], ["Fe", "3a", 0, 0, 0.8126], ["Fe", "9b", 0.1666, 0.8334, 0.3955], ["Fe", "9b", 0.1665, 0.8335, 0.8963]], "relaxed_in": "r²SCAN", "starting_structure": "a calculated one from the Alexandria database"}, "ground_state": {"method": "r²SCAN", "program": "dft", "energy_above_hull_meV_per_atom": 6, "magnetic_order": "ferrimagnetic"}, "notes_on_the_results": {"notes": ["Spin–orbit coupling is added to the collinear state by second variation. In r²SCAN the spin moments within atomic spheres are Ti −0.89, Ta1 −0.31, Ta2 −0.25, Ta3 −0.55, Fe1 2.34, Fe2 2.43, Fe3 2.40, Fe4 2.37 μB. The magnetic atoms are taken to be those of Fe1, Fe2, Fe3 and Fe4.", "The spins lie in the plane at right angles to c. Along c they cost 0.52 meV per magnetic atom more, so K = −4.12 MJ/m³, to within about 0.66 from the k-points and how they are summed.", "In meV per magnetic atom, the energy along a less that along c is made of −0.351 from spin–orbit coupling in second variation with smearing, −0.164 from removing the smearing and +0.000 from the dipolar fields between the atoms (without a sample's shape). Half the change in each element's spin–orbit energy is Ti −0.007, Ta −0.252, Fe −0.045. That splits what two elements cause together equally between them, and would add up to the first part if second order were exact.", "Orbital moments are means over a site's atoms, projected on orthogonalised (Löwdin) atomic orbitals, in second variation, and positive where parallel to the atom's spin.", "As a magnet it has no easy axis, and so no magnetic hardness.", "The dipolar part is summed over the spin density of the run without spin–orbit coupling. It leaves out each atom's field on itself, taking an atom to be all the points that lie nearest to it.", "In its projected form, r²SCAN sees the spin density only along the direction that is being tested, so a tilt of the spins away from that direction has no exchange field. Symmetry lets the spins cant when they lie along some of these directions. The projected form leaves out the energy of that canting, which can exceed the whole anisotropy, and reverse its sign.", "The finest k-mesh has 6,912 points. The directions' energies are summed on it by tetrahedra, which have no smearing but converge more slowly with the k-mesh. The density, the spin and orbital moments and the elements' shares have a Gaussian smearing of 0.1 eV. The PAW data and the cutoff, of 561 eV, are the defaults of the DFT code."]}, "run_times": {"this_property": ["r²SCAN single point (12 atoms, 256 k-points, spin-polarised): 45 s on 8 vCPUs (Intel Xeon).", "NumPy and SciPy, dipolar sum over the spin density: 6 s on 8 vCPUs (Intel Xeon).", "r²SCAN single point with force-theorem magnetic anisotropy, continued from the converged state, 2 runs (12 atoms, 256 k-points, spin-polarised): 6.8 min (2,048-point k-mesh for the non-self-consistent bands) and 13 min (6,912-point k-mesh for the non-self-consistent bands) on 8 vCPUs (Intel Xeon).", "Together these used 2.8 vCPU-hours."]}}